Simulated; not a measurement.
{"formula": "CdP2", "space_group": "Pna2_1", "property": "point defect", "of": {"defect": "S on P's site", "site": ["P", "4a", 0.0065, 0.726, 0.1489]}, "method": {"name": "HSE06 supercell at one k-point, with the atoms held where r²SCAN left them after a search in PBEsol, and corrected for its size", "program": "VASP 6.6.1, with our DFT code for the band gap and the permittivities, and pydefect 0.10.1 for the correction", "known_error": "Twenty donors' levels were 0.13 eV from measured ones on average, but the eight deeper than 0.1 eV were 0.3 off and the worst 1.2."}, "notes": ["Charges from +1 to −1 were calculated, in a supercell of 48 atoms whose images lie 10.9 Å apart. There, at one mean-value k-point, away from Γ, VASP relaxed eleven defect structures with PBEsol, and then, with r²SCAN, the best at each charge that the defect held. A relaxation stops, often at its first step in the second functional, once it is predicted to gain under 4 meV more in the first or 8 meV in the second, and that gain is counted. One that runs out of steps may have up to 50 meV left. The size correction (after Kumagai and Oba) uses a static permittivity of 10.4 to 11.0 by axis. Of two sites it is on the one that is lowest at a charge of +1, by 0.11 eV in PBEsol. Its other charges were started only there, and on another site its levels may differ.", "Only the nearest neighbours are listed, so longer bonds may be left out.", "The remaining notes are on the crystal's structure and ground state.", "The gap in r²SCAN is typically 20 to 30% too narrow, by our tests."], "caution": "Some of these results are doubtful; see the notes after them.", "values": {"host_band_gap_eV": 2.11, "stable_charges": [1, -1], "further_charges_may_be_stable": true, "transition_levels": [{"charges": "+1/-1", "above_valence_band_eV": 1.54, "below_conduction_band_eV": 0.57}]}, "structure": {"cell": {"a": 9.931, "b": 5.434, "c": 5.202}, "sites": [["Cd", "4a", 0.1522, 0.1009, 0], ["P", "4a", 0.0065, 0.726, 0.1489], ["P", "4a", 0.12, 0.4409, 0.3456]], "relaxed_in": "r²SCAN", "starting_structure": "a measured one from the Crystallography Open Database"}, "ground_state": {"method": "r²SCAN", "program": "our DFT code", "energy_above_hull_meV_per_atom": 0, "magnetic_order": "none"}, "notes_on_the_results": {"notes": ["VASP then ran HSE06 on three of the defect's structures and on the perfect cell, with the atoms held. Those are the states that were stable in r²SCAN or might become so, and the hybrid hasn't tested any other charge. The valence-band top is the perfect cell's highest level, moved by r²SCAN's step from its k-point to the true top, and the gap of 2.1 eV is HSE06's by our DFT code.", "As the Fermi level rises through the gap, the defect's charge goes from +1 to −1. (+1/−1) lies 1.54 eV above the valence-band top and 0.57 eV below the conduction-band bottom. It takes more than one electron at once, but there the charge 0 lies 0.02 eV higher, so near that a negative U isn't shown.", "Counting from the valence-band top, the study from r²SCAN's energies, in the same gap, has (+1/0) at 1.41 eV; (0/−1) at 1.48 eV.", "At a charge of +1, it has 2 P at 2.15 to 2.20 Å, where P had 2 P at 2.17 to 2.21 Å and 2 Cd at 2.59 to 2.62 Å. At a charge of −1, it has 1 P at 2.11 Å and 2 Cd at 2.59 to 2.64 Å, where P had 2 P at 2.17 to 2.21 Å and 2 Cd at 2.59 to 2.62 Å, and one P atom has moved 1.4 Å away from the defect's site.", "Another form of this crystal is 1 meV per atom lower, so this one may be unstable to a distortion that this supercell can't hold."]}, "run_times": {"this_property": ["Our DFT code, r²SCAN single point (12 atoms, 36 k-points): 11 s on 4 vCPUs (AMD EPYC).", "Our DFT code, HSE06 single point with band energies (12 atoms, 54 k-points, bands at 8 k-points): 2.1 min on 16 vCPUs (AMD EPYC).", "Our DFT code, r²SCAN single point with band energies (12 atoms, 64 k-points, bands at 4 k-points): 14 s on 4 vCPUs (AMD EPYC).", "Our DFT code, r²SCAN DFPT Γ-point phonons, permittivity and Born charges with their ground state (12 atoms, 75 k-points, 75-point k-mesh for the density and further k-points of its own for the field's response): 48 s on 16 vCPUs (AMD EPYC).", "pydefect, finite-size charge corrections, 12 runs: 2 s each on 4 vCPUs (AMD EPYC), summing to 24 s.", "Its runs, timed or not, include those on the perfect crystal, and the semilocal search for the defect's structures."]}}